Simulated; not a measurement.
{"formula": "Ca3MoN4", "space_group": "Pmn2_1", "property": "band gap under pressure", "method": {"name": "r²SCAN, from cells of slightly less and more volume with the shape and atoms relaxed, at 0 K", "program": "dft", "known_error": "In our tests of r²SCAN on nine mostly stiff crystals without moments, the gap's dE/d ln V was on average 1.0 eV from the measured one and its dE/dP 7 meV per GPa, though a soft crystal's error per GPa can be many times that."}, "notes": ["The remaining notes are on the crystal's structure and ground state.", "The gap in r²SCAN is typically 20 to 30% too narrow, by our tests."], "caution": "Some of these results are doubtful; see the notes after them.", "values": {"gap_slope_with_pressure_meV_per_GPa": null, "gap_slope_with_log_volume_eV": null, "least_direct_gap_slope_with_log_volume_eV": null, "hydrostatic_bulk_modulus_GPa": 81.8}, "structure": {"cell": {"a": 7.644, "b": 6.61, "c": 5.173}, "sites": [["Ca", "2a", 0, 0.1512, 0], ["Ca", "4b", 0.2436, 0.3276, 0.5], ["Mo", "2a", 0, 0.8241, 0.4552], ["N", "2a", 0, 0.1041, 0.5291], ["N", "2a", 0, 0.8205, 0.1031], ["N", "4b", 0.2113, 0.6876, 0.5335]], "relaxed_in": "r²SCAN", "starting_structure": "a calculated one from the Open Quantum Materials Database"}, "ground_state": {"method": "r²SCAN", "program": "dft", "energy_above_hull_meV_per_atom": 0, "band_gap_eV": 3.0, "magnetic_order": "none"}, "notes_on_the_results": {"notes": ["With 2% less and more volume (steps of 0.02 in ln V), and the shape and atoms relaxed, the pressure changes by +1.73 and −1.54 GPa, which is a bulk modulus of 81.8 GPa. Each 1% of volume changes a by 0.11%, b by 0.14% and c by 0.74%.", "The r²SCAN gap changes by +38 meV when squeezed and by −29 meV when stretched. Those make no single slope. The squeezed side alone gives a dE/d ln V of −1.89 eV and the stretched side −1.46, and neither counts as a result.", "The least direct gap changes by +38 meV when squeezed and by −29 meV when stretched. Those make no single slope. The squeezed side alone gives a dE/d ln V of −1.89 eV and the stretched side −1.46, and neither counts as a result."]}, "run_times": {"this_property": ["r²SCAN relaxation in a fixed cell, 8 runs (16 atoms, 144 k-points): from 14 s (1 step) to 30 s (5 steps) on 16 vCPUs (AMD EPYC), summing to 2.9 min.", "r²SCAN single point with band energies, 3 runs (16 atoms, 54 k-points, bands at 48 k-points): 10 to 14 s each on 16 vCPUs (AMD EPYC), summing to 37 s.", "Together these used 57 vCPU-minutes."]}}